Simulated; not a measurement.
{"formula": "Mg(OH)F", "space_group": "Pnma", "property": "electric field gradients and quadrupole couplings", "method": {"name": "r²SCAN", "program": "dft", "known_error": "In our tests on 74 crystals, 83 quadrupole couplings of various elements lay typically 10% from the measured ones, and within 25% four times in five, though small ones can be far off."}, "notes": ["The gradients are for atoms at rest. Vzz is the tensor's principal value of largest size. A coupling is the size of eQVzz/h, for the isotope's tabulated quadrupole moment Q (Stone, IAEA, INDC(NDS)-0833, 2021).", "Our tests had no ²H. Where water or a CH₃, NH₃ or NH₄ group turns, a measured coupling is an average, and can be far smaller.", "The remaining notes are on the crystal's structure and ground state.", "The gap in r²SCAN is typically 20 to 30% too narrow, by our tests."], "caution": "Some of these results are doubtful; see the notes after them.", "values": {"sites": {"Mg": {"Vzz_1e21_V_per_m2": 0.52, "asymmetry": 0.88, "Vzz_axis": "at 78° to its shortest bond (to F)", "isotope": "25Mg", "quadrupole_coupling_size_MHz": 2.52, "highest_NQR_line_MHz": 0.681}, "O": {"Vzz_1e21_V_per_m2": 12.4, "asymmetry": 0.05, "isotope": "17O", "quadrupole_coupling_size_MHz": 7.71, "highest_NQR_line_MHz": 2.31}, "H": {"Vzz_1e21_V_per_m2": 4.38, "asymmetry": 0.0, "isotope": "2H", "quadrupole_coupling_size_MHz": 0.303, "highest_NQR_line_MHz": 0.227}, "F": {"Vzz_1e21_V_per_m2": -3.42, "asymmetry": 0.19}}}, "structure": {"cell": {"a": 10.104, "b": 3.083, "c": 4.614}, "sites": [["Mg", "4c", 0.1321, 0.25, 0.0072], ["O", "4c", 0.4528, 0.25, 0.2823], ["H", "4c", 0.4349, 0.25, 0.0777], ["F", "4c", 0.2923, 0.25, 0.7474]], "relaxed_in": "r²SCAN", "starting_structure": "a measured one from the Crystallography Open Database"}, "ground_state": {"method": "r²SCAN", "program": "dft", "energy_above_hull_meV_per_atom": 0, "magnetic_order": "none"}, "notes_on_the_results": {"notes": ["Where the asymmetry is near 1, Vzz's sign and axis say little."]}, "run_times": {"this_property": ["r²SCAN single point with electric field gradients (16 atoms, 270 k-points): 11 s on 4 vCPUs (AMD EPYC)."]}}